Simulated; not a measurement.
{"formula": "Mn4GaAlC2", "space_group": "P-6m2", "property": "electric field gradients and quadrupole couplings", "method": {"name": "r²SCAN", "program": "dft", "known_error": "In our tests on 74 crystals, none a known magnet or with a U, 83 quadrupole couplings lay typically 10% from the measured ones, but small ones can be far off, and in four salts with nearly degenerate d orbitals Fe's Mössbauer splittings were mostly 1.6 to 3 times too large."}, "notes": ["The gradients are for atoms at rest. Vzz is the tensor's principal value of largest size. A coupling is the size of eQVzz/h, for the isotope's tabulated quadrupole moment Q (Stone, IAEA, INDC(NDS)-0833, 2021). A site's number counts its element's sites in the structure's order.", "The gradients are those of the magnetic state, whose order, uneven filling of the orbitals or slight distortion can give a site a gradient or an asymmetry that the structure's symmetry forbids. Where it makes a site's atoms differ, the largest is given. An NQR line leaves out the hyperfine field of that order, which would split it.", "The remaining notes are on the crystal's structure and ground state.", "r²SCAN can give a metal moments that are too large, or that the real one lacks, and can choose the wrong order."], "caution": "Some of these results are doubtful; see the notes after them.", "structure": {"cell": {"a": 2.866, "c": 12.692}, "sites": [["Mn", "2g", 0, 0, 0.3338], ["Mn", "2h", "1/3", "2/3", 0.1632], ["Ga", "1a", 0, 0, 0], ["Al", "1d", "1/3", "2/3", 0.5], ["C", "2i", "2/3", "1/3", 0.2488]], "relaxed_in": "r²SCAN", "starting_structure": "a calculated one, made by putting other elements into a structure from the Materials Project or the Crystallography Open Database and relaxing it with the learned potential PET-OMat"}, "values": {"sites": {"Mn1": {"Vzz_1e21_V_per_m2": -0.94, "asymmetry": 0.0, "isotope": "55Mn", "quadrupole_coupling_size_MHz": 7.47, "highest_NQR_line_MHz": 2.24}, "Mn2": {"Vzz_1e21_V_per_m2": -0.82, "asymmetry": 0.0, "isotope": "55Mn", "quadrupole_coupling_size_MHz": 6.53, "highest_NQR_line_MHz": 1.96}, "Ga": {"Vzz_1e21_V_per_m2": -9.83, "asymmetry": 0.0, "isotope": "69Ga", "quadrupole_coupling_size_MHz": 40.6, "highest_NQR_line_MHz": 20.3}, "Al": {"Vzz_1e21_V_per_m2": -2.64, "asymmetry": 0.0, "Vzz_axis": "along c", "isotope": "27Al", "quadrupole_coupling_size_MHz": 9.36, "highest_NQR_line_MHz": 2.81}, "C": {"Vzz_1e21_V_per_m2": 0.46, "asymmetry": 0.0}}}, "ground_state": {"method": "r²SCAN", "program": "dft", "energy_above_hull_meV_per_atom": 4, "magnetic_order": "antiferromagnetic"}, "notes_on_the_results": {"notes": ["By Löwdin's projections, Al's p orbital along the axis of Vzz holds 0.99 electrons, and the two across it 0.73 each on average. These counts move charge from anions to cations, so they compare only between sites with like neighbours, and to about 0.03 electron. In our tests such counts followed large changes of a gradient, but not always those of about 10%.", "At Mn1, Mn2, Ga and C, a coarser mesh of k-points may change the gradient by up to a quarter, or by 0.04 × 10²¹ V/m² where it is small."]}, "run_times": {"this_property": ["r²SCAN single point with electric field gradients, 2 runs (8 atoms, spin-polarised): 40 s (2,420 k-points) and 82 s (5,488 k-points) on 16 vCPUs (AMD EPYC).", "r²SCAN single point (8 atoms, 1,156 k-points, spin-polarised): 28 s on 16 vCPUs (AMD EPYC).", "Together these used 40 vCPU-minutes."]}}